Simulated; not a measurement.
{"formula": "CrPd3Au12", "space_group": "P4/mmm", "property": "electric field gradients and quadrupole couplings", "method": {"name": "r²SCAN", "program": "our DFT code", "known_error": "These runs use our DFT code's usual PAW data, as the ground state did."}, "notes": ["The gradients are for atoms at rest. Vzz is the tensor's principal value of largest size. A coupling is the size of eQVzz/h, for the isotope's tabulated quadrupole moment Q (Stone, IAEA, INDC(NDS)-0833, 2021). A site's number counts its element's sites in the structure's order.", "Spin–orbit coupling is left out, which can move the gradients at and beside Au. In our tests it moved some heavy elements' by next to nothing, and Bi's in Bi₂Se₃ by over half.", "The gradients are those of the magnetic state, whose order, uneven filling of the orbitals or slight distortion can give a site a gradient or an asymmetry that the structure's symmetry forbids. Where it makes a site's atoms differ, the largest is given. An NQR line leaves out the hyperfine field of that order, which would split it.", "The remaining notes are on the crystal's structure and ground state.", "r²SCAN puts the magnetic metals Cr, Fe and Co too low in energy beside many of their compounds, so one that has been made can seem unstable, most of all where that element is among its competing phases.", "r²SCAN can give a metal moments that are too large, or that the real one lacks, and can choose the wrong order."], "caution": "Some of these results are doubtful; see the notes after them.", "values": {"sites": {"Cr": {"Vzz_1e21_V_per_m2": null}, "Pd1": {"Vzz_1e21_V_per_m2": null}, "Pd2": {"Vzz_1e21_V_per_m2": 0.28, "asymmetry": 0.0, "isotope": "105Pd", "quadrupole_coupling_size_MHz": 4.54, "highest_NQR_line_MHz": 1.36}, "Au1": {"Vzz_1e21_V_per_m2": -4.87, "asymmetry": 0.0, "Vzz_axis": "along c", "isotope": "197Au", "quadrupole_coupling_size_MHz": 64.5, "highest_NQR_line_MHz": 32.2}, "Au2": {"Vzz_1e21_V_per_m2": 3.22, "asymmetry": 0.0, "Vzz_axis": "along c", "isotope": "197Au", "quadrupole_coupling_size_MHz": 42.6, "highest_NQR_line_MHz": 21.3}, "Au3": {"Vzz_1e21_V_per_m2": 3.67, "asymmetry": 0.0, "Vzz_axis": "along c", "isotope": "197Au", "quadrupole_coupling_size_MHz": 48.5, "highest_NQR_line_MHz": 24.2}, "Au4": {"Vzz_1e21_V_per_m2": 0.59, "asymmetry": 0.04, "Vzz_axis": "at right angles to c", "isotope": "197Au", "quadrupole_coupling_size_MHz": 7.81, "highest_NQR_line_MHz": 3.9}, "Au5": {"Vzz_1e21_V_per_m2": 3.26, "asymmetry": 0.06, "Vzz_axis": "at right angles to c", "isotope": "197Au", "quadrupole_coupling_size_MHz": 43.1, "highest_NQR_line_MHz": 21.6}}}, "structure": {"cell": {"a": 4.073, "c": 16.289}, "sites": [["Cr", "1a", 0, 0, 0], ["Pd", "1b", 0, 0, 0.5], ["Pd", "2g", 0, 0, 0.2511], ["Au", "1c", 0.5, 0.5, 0], ["Au", "1d", 0.5, 0.5, 0.5], ["Au", "2h", 0.5, 0.5, 0.2507], ["Au", "4i", 0, 0.5, 0.1253], ["Au", "4i", 0, 0.5, 0.3755]], "relaxed_in": "r²SCAN", "starting_structure": "a calculated one from the Alexandria database"}, "ground_state": {"method": "r²SCAN", "program": "our DFT code", "energy_above_hull_meV_per_atom": 10, "magnetic_order": "antiferromagnetic"}, "notes_on_the_results": {"notes": ["In 10²¹ V/m², Vzz comes out as −0.11 (asymmetry 0.00) at Cr and −0.07 (asymmetry 0.00) at Pd1. That isn't given as a value, since it changes much with the k-points.", "At Au1, a coarser mesh of k-points changes the gradient by 5%.", "At Au4, a coarser mesh of k-points changes the gradient by 19%.", "By Löwdin's projections in our DFT code, Au1's d orbitals hold 9.74 electrons, and dxy + dx²−y² − (dxz + dyz)/2 − dz² is −0.01, with z along the axis of Vzz; Au3's d orbitals hold 9.76 electrons, and dxy + dx²−y² − (dxz + dyz)/2 − dz² is +0.01, with z along the axis of Vzz; Au5's d orbitals hold 9.76 electrons, and dxy + dx²−y² − (dxz + dyz)/2 − dz² is +0.01, with z along the axis of Vzz. These counts move charge from anions to cations, so they compare only between sites with like neighbours, and to about 0.03 electron. A positive imbalance makes Vzz more positive, but uneven p orbitals, which aren't counted, often outweigh it.", "The gradient at Pd2 is what is left of large parts that cancel. In our repeats of gradients over 0.3 × 10²¹ V/m² that passed our other checks, our DFT code's and VASP's sizes differed by over a quarter at 3 of 36 sites of Pd.", "The gradient at Au1, Au2, Au3, Au4 and Au5 is less sure than the known error says. Those of linear gold(I) were 11 to 38% too small, and those of square-planar gold(III) up to 1.9 mm/s off, most of all where the measured one is near zero.", "At Pd2, a coarser mesh of k-points may change the gradient by up to a quarter, or by 0.04 × 10²¹ V/m² where it is small."]}, "run_times": {"this_property": ["Our DFT code, r²SCAN single point with electric field gradients (32 atoms, 196 k-points, spin-polarised): 7.5 min on 16 vCPUs (Intel Xeon).", "Our DFT code, r²SCAN single point with electric field gradients on a coarser k-mesh as a check (32 atoms, 100 k-points, spin-polarised): 43 s on 16 vCPUs (Intel Xeon).", "Our DFT code, r²SCAN single point (32 atoms, 294 k-points, spin-polarised): 6.2 min on 16 vCPUs (Intel Xeon).", "Together these used 3.8 vCPU-hours."]}}